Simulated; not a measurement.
{"formula": "CsNaAgCl3", "space_group": "P2_1/m", "property": "band gap", "method": {"name": "HSE06, without phonons or spin–orbit coupling, but for the values that name the coupling", "program": "dft"}, "values": {"band_gap_eV": 4.16, "gap_type": "direct", "valence_top_at": "Γ", "conduction_bottom_at": "Γ", "least_direct_gap_eV": 4.16, "band_gap_with_spin_orbit_eV": 4.12}, "structure": {"cell": {"a": 8.59, "b": 4.306, "c": 9.824, "beta": 111.11}, "sites": [["Cs", "2e", 0.2375, 0.25, 0.2512], ["Na", "2e", 0.6689, 0.25, 0.1252], ["Ag", "2e", 0.1096, 0.25, 0.6092], ["Cl", "2e", 0.1031, 0.25, 0.8658], ["Cl", "2e", 0.5109, 0.25, 0.8339], ["Cl", "2e", 0.7701, 0.25, 0.4628]], "relaxed_in": "r²SCAN+rVV10", "starting_structure": "a calculated one from the Alexandria database"}, "ground_state": {"method": "r²SCAN+rVV10", "program": "dft", "energy_above_hull_meV_per_atom": 49, "band_gap_eV": 3.13, "magnetic_order": "none"}, "notes_on_the_results": {"notes": ["The gap with spin–orbit coupling is HSE06's, less the 0.04 eV that the coupling takes from the gap in r²SCAN on this structure."], "on_the_method": {"known_error": "In our tests on ten ionic halides to which it gave 4 to 6 eV, HSE06 was 1.1 to 2.6 eV narrower than the measured band gap."}}, "run_times": {"this_property": ["HSE06 single point with band energies (12 atoms, 18 k-points, bands at 6 k-points): 16 s on 16 vCPUs (Intel Xeon).", "r²SCAN single point, 2 runs (12 atoms): 10 s (32 k-points) and 25 s (120 k-points) on 4 vCPUs (Intel Xeon).", "r²SCAN single point with band energies (12 atoms, 32 k-points, bands at 72 k-points): 15 s on 16 vCPUs (Intel Xeon).", "r²SCAN single point with band energies (12 atoms, 32 k-points, bands at 11 k-points): 12 s on 4 vCPUs (Intel Xeon).", "r²SCAN+SOC single point with band energies (12 atoms, 32 k-points, with a search for the band edges over many further k-points): 16 s on 16 vCPUs (Intel Xeon).", "Together these used 16 vCPU-minutes.", "Of these, the runs added for a study of the band edges with spin–orbit coupling (methods run: r²SCAN, r²SCAN+SOC) used 11 vCPU-minutes.", "A calculation may also rest on runs that weren't added for it."]}}